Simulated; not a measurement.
{"formula": "Ca3RhGa3Ge2", "space_group": "P-62m", "property": "plasma frequency and Fermi velocity", "method": {"name": "r²SCAN", "program": "The DFT code and BoltzTraP2 26.3.1", "known_error": "In our tests on 28 metals, its plasma frequencies missed the measured ones by 13% in the median and were mostly too high, most of all in the magnets Fe and FeSn, at 1.7 and 2.6 times the measured."}, "notes": ["BoltzTraP2 interpolated the bands from 264 irreducible k-points. The sums over the Fermi surface are at 300 K, without spin–orbit coupling. The plasma frequency is Drude's, unscreened. All electrons are taken to have one mean free path λ, which isn't calculated. Correlations that make electrons heavier are left out."], "structure": {"cell": {"a": 6.917, "c": 4.35}, "sites": [["Ca", "3f", 0.419, 0, 0], ["Rh", "1a", 0, 0, 0], ["Ga", "3g", 0.7701, 0, 0.5], ["Ge", "2d", "1/3", "2/3", 0.5]], "relaxed_in": "r²SCAN", "starting_structure": "a calculated one from the Alexandria database"}, "values": {"plasma_frequency_eV": 3.81, "rms_fermi_velocity_1e5_m_per_s": 4.11, "resistivity_times_mean_free_path_1e-16_ohm_m2": 16.7, "lowest_plasma_frequency_eV": 3.23, "highest_plasma_frequency_eV": 4.07, "resistivity_times_mean_free_path_along_best_axis_1e-16_ohm_m2": 16.0, "resistivity_times_mean_free_path_along_worst_axis_1e-16_ohm_m2": 18.3}, "ground_state": {"method": "r²SCAN", "program": "dft", "energy_above_hull_meV_per_atom": 56, "magnetic_order": "none"}, "notes_on_the_results": {"notes": ["The plasma frequency is 4.07 eV in the ab plane and 3.23 along c, with a root mean square of 3.81. On their own k-mesh, these sums have 0.66 states per eV and atom at the Fermi level.", "The resistivity times λ is 16.0 × 10⁻¹⁶ Ω m² in the ab plane and 18.3 along c, with a harmonic mean of 16.7."]}, "run_times": {"this_property": ["r²SCAN single point with band energies, 2 runs (9 atoms, 324 k-points): 31 s (bands at 48 k-points) and 40 s (bands at 112 k-points) on 4 vCPUs (AMD EPYC).", "r²SCAN single point with band energies, 3 runs (9 atoms, 324 k-points): from 16 s (bands at 264 k-points) to 25 s (bands at 320 k-points) on 16 vCPUs (AMD EPYC), summing to 62 s.", "BoltzTraP2, band interpolation and Boltzmann transport, 3 runs (9 atoms, 3 bands): from 4 s (264 irreducible k-points) to 5 s (112 irreducible k-points) on 4 vCPUs (AMD EPYC), summing to 14 s.", "Together these used 22 vCPU-minutes."]}}